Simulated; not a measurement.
{"formula": "Sr3P2S8", "space_group": "R-3c", "property": "lattice thermal conductivity", "of": {"temperature_K": 600}, "method": {"name": "the phonons' Boltzmann equation with three-phonon, four-phonon and isotope scattering, and wave-like tunnelling between branches, on forces from r²SCAN+rVV10", "program": "The DFT code, phono3py 4.13 and FourPhonon 1.3, with our own scripts for the force constants", "known_error": "In our tests near 300 K, some in PBEsol, crystals that were too anharmonic for this method or had imaginary modes came out at 0.3 to 4 times the measured value."}, "notes": ["The crystal is taken as perfectly ordered, and any mixing of its elements on one kind of site, as in a solid solution, would usually lower the conductivity, and greatly if their masses differ widely.", "An element's sites are numbered in the order in which the structure lists them.", "Wavevectors q are in the reciprocal axes of the conventional cell.", "The remaining notes are on the crystal's structure and ground state.", "The gap in r²SCAN+rVV10 is typically 20 to 30% too narrow, by our tests."], "caution": "Some of these results are doubtful; see the notes after them.", "structure": {"cell": {"a": 9.213, "c": 27.458}, "sites": [["Sr", "18e", 0.3184, 0, 0.25], ["P", "12c", 0, 0, 0.1588], ["S", "12c", 0, 0, 0.0833], ["S", "36f", 0.0357, 0.2253, 0.683]], "relaxed_in": "r²SCAN+rVV10", "starting_structure": "a guess, made by putting other elements into another crystal's structure, and relaxing or resizing it with learned potentials"}, "values": {"conductivity_W_per_m_K": null}, "ground_state": {"method": "r²SCAN+rVV10", "program": "dft", "energy_above_hull_meV_per_atom": 0, "magnetic_order": "none"}, "notes_on_the_results": {"notes": ["The conductivity isn't settled, since at 600 K the calculated widths of its phonons are on average 9.7% of their frequencies, and we trust this perturbation theory only up to 8%. The fitted force constants give no imaginary phonon.", "The solution itself came to 0.50 W/(m K), as a mean over directions. That and the figures below may be far off, and count as no values. In our tests, crystals that were too anharmonic mostly came out at 0.4 to 0.9 times their measured conductivities, but CuI at 4 times. The force constants were fitted to the forces in 54 randomly displaced supercells, with Born charges found by perturbation theory with r²SCAN.", "By direction, the solution came to 0.46 W/(m K) in the plane of a and b, and 0.59 along c.", "The heat capacity is 1.54 MJ/(m³ K). In displacements as large as classical thermal motion's, the cubic forces are 24% of the harmonic ones. The strongest bonds set that figure, which says little of a loosely held atom. Over all the modes, most of which carry little heat, the phonons' widths are on average 9.7% of their frequencies. Four-phonon collisions make 31% of the scattering of those that carry the heat.", "Half of the heat is carried by phonons below 33 cm⁻¹, and nine tenths below 128, in a spectrum that reaches 585 and whose widest gap runs from 413 to 534. Half is carried by free paths of over 4.0 nm, in modes that hold 0.65% of the heat capacity. Half is carried by phonons that are faster than 1.9 km/s, and half by those that live longer than 1.7 ps. These medians follow whichever modes still carry the heat, so more scattering can raise them.", "By frequency, in steps of 25 cm⁻¹ from zero, the shares of the heat are 33, 33, 14, 7, 3, 2, 1, 1 and 1%, with 5% above 225. By branch, counted from the lowest at each wavevector, the first 6 carry 16, 26, 22, 3, 5 and 3%, and the other 72 together 26%.", "These are the 8 modes with the largest shares of the heat on this mesh of 225 wavevectors, each with its number of equivalent wavevectors, its frequency, speed and lifetime, and their joint share: branch 3 at q = (0, 0, 1/3), ×2, 19 cm⁻¹, 4.7 km/s, 15 ps, 7.0%; branch 2 at q = (0, 1/5, 1/3), ×6, 20 cm⁻¹, 2.5 km/s, 6.8 ps, 5.6%; branch 3 at q = (1/5, 0, 0), ×6, 33 cm⁻¹, 3.7 km/s, 2.5 ps, 5.3%; branch 2 at q = (1/5, 0, 1/3), ×6, 19 cm⁻¹, 2.6 km/s, 4.5 ps, 3.9%; branch 2 at q = (1/5, 0, 0), ×6, 16 cm⁻¹, 1.9 km/s, 6.7 ps, 3.8%; branch 1 at q = (0, 1/5, 1/3), ×6, 19 cm⁻¹, 2.0 km/s, 6.9 ps, 3.6%; branch 3 at q = (1/5, 0, 1/3), ×6, 36 cm⁻¹, 3.6 km/s, 1.7 ps, 3.0%; branch 1 at q = (1/5, 0, 0), ×6, 13 cm⁻¹, 1.6 km/s, 5.3 ps, 2.1%. The modes nearest Γ also stand for the longer waves that the mesh misses, so their shares, and those of the lowest frequencies, depend on the mesh. The four-phonon rates are sampled at random, so the lifetime and share of a mode that is scattered mostly that way can be far off.", "It would be 28% higher without four-phonon scattering, the same with one isotope of each element, and the same by relaxation times, which treat every collision as resisting the flow. Tunnelling between modes gives 56% of it, or 0.28 W/(m K), which is left out of the shares of the heat above. Our own correction for the longest sound waves, which phono3py's mesh samples poorly, gives 5% of the conductivity. In grains of 100 nm, whose walls scatter every phonon, it is 0.48 W/(m K), or 96% as much. That includes 0.28 W/(m K) of tunnelling, which was calculated again with the walls' scattering added to the modes' widths. Of the heat in those grains, tunnelling aside, half is carried below 34 cm⁻¹ and nine tenths below 137, and the lowest three branches carry 60%. With tunnelling, the conductivity within such a grain is 0.44 W/(m K) along a, 0.44 along b and 0.56 along c. Tunnelling isn't calculated again for the mean values without four-phonon scattering and with one isotope of each element, but is held at 0.28 W/(m K).", "By the fitted force constants, the lowest optical mode at Γ is 47 cm⁻¹, moving the atoms mostly perpendicular to c, with 46% of its kinetic energy on S (42% on S2), 42% on Sr and 12% on P; and the lowest mode of the waves that double the cell, at q = (0, 0, 3/2), is 29 cm⁻¹, moving the atoms mostly perpendicular to c, with 45% of its kinetic energy on S (36% on S2), 44% on Sr and 11% on P. Under 40 cm⁻¹ the fit can be off by tens of cm⁻¹, and can hide a weak instability. A mode can be low because its atoms are heavy, so these shares needn't show which atom is held most loosely.", "At 600 K its phonons are strongly damped. Heat then also shifts their frequencies, which is left out, and can change the value by a third or more.", "A separate calculation of its harmonic spectrum, by frozen waves, found no imaginary mode at its own wavevectors.", "The remaining notes are on the crystal's structure and ground state.", "An estimate puts this formula's other structure higher. It rests on a stored DFT result in the DFT code's r²SCAN, shifted by a fit to the scale of the DFT code's r²SCAN+rVV10. Only the shift depends on a structure that a learned potential relaxed."]}, "run_times": {"this_property": ["Drawing of randomly displaced supercells: 2 s on 4 vCPUs (AMD EPYC).", "r²SCAN+rVV10 single point, 58 runs: from 10 s (78 atoms, 4 k-points) to 57 s (130 atoms, 2×2×2 k-mesh) on 16 vCPUs (AMD EPYC), summing to 19 min.", "r²SCAN DFPT permittivity and Born charges with their ground state (26 atoms, 16 k-points, further k-points of its own for the field's response): 20 s on 16 vCPUs (AMD EPYC).", "phono3py and FourPhonon, phonon Boltzmann transport with three-phonon scattering and randomly sampled four-phonon processes, after a fit of force constants to given forces (26 atoms, 225 three-phonon q-points): 2.9 min on 16 vCPUs (AMD EPYC).", "Together these used 6.0 vCPU-hours."]}}